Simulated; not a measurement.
{"formula": "CoRhIr4", "space_group": "Pmmn", "property": "altermagnetism and spin splitting", "method": {"name": "r²SCAN", "program": "dft", "known_error": "Its classing of a given order agreed with a second analysis for all 137 antiferromagnets in our tests, so it is as sure as the calculated order and structure."}, "notes": ["The values leave out spin–orbit coupling.", "The remaining notes are on the crystal's structure and ground state.", "r²SCAN puts the magnetic metals Cr, Fe and Co too low in energy beside many of their compounds, so one that has been made can seem unstable, most of all where that element is among its competing phases.", "r²SCAN can give a metal moments that are too large, or that the real one lacks, and can choose the wrong order."], "values": {"is_altermagnet": false, "largest_spin_moment_within_a_sphere_μB": 1.94}, "structure": {"origin_choice": 2, "cell": {"a": 3.791, "b": 8.019, "c": 5.386}, "sites": [["Co", "2a", 0.25, 0.25, 0.1262], ["Rh", "2a", 0.25, 0.25, 0.625], ["Ir", "4e", 0.25, 0.5818, 0.1232], ["Ir", "4e", 0.25, 0.5843, 0.6278]], "relaxed_in": "r²SCAN", "starting_structure": "a calculated one from the Alexandria database"}, "ground_state": {"method": "r²SCAN", "program": "dft", "energy_above_hull_meV_per_atom": 21, "magnetic_order": "antiferromagnetic"}, "notes_on_the_results": {"notes": ["In the calculated order, spins are parallel out to 4.64 Å, and opposed in all of the Co–Co pairs at 5.39 Å and in all at 5.99 Å. The real crystal's pattern can be another.", "It isn't an altermagnet, since a translation takes one spin's atoms to the other's, which makes the two spins' bands the same at every k-point. None of the orders that were searched is one."]}}